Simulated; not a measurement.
{"formula": "V2O5", "space_group": "Cc", "property": "point defect", "of": {"defect": "V vacancy", "site": ["V", "4a", 0, 0.1266, 0]}, "method": {"name": "HSE06 supercell at one k-point, with the atoms held where r²SCAN left them after a search in PBEsol, and corrected for its size", "program": "VASP 6.6.1, with our DFT code for the band gap and the permittivities, and pydefect 0.10.1 for the correction"}, "notes": ["Each charge's spin was chosen at a k-point that splits degenerate levels, and in PBEsol unless another came close there, so a higher one may be the true one. Only the nearest neighbours are listed, so longer bonds may be left out.", "In such a compound of V, HSE06's gap may be too wide as well as too narrow, and the levels' depths err with it.", "The remaining notes are on the crystal's structure and ground state.", "The gap in r²SCAN is typically 20 to 30% too narrow, by our tests."], "caution": "Some of these results are doubtful; see the notes after them.", "structure": {"cell": {"a": 7.603, "b": 7.31, "c": 7.568, "beta": 116.41}, "sites": [["V", "4a", 0, 0.1266, 0], ["V", "4a", 0.2024, 0.2708, 0.7061], ["O", "4a", 0.1191, 0.2632, 0.9038], ["O", "4a", 0.1623, -0.0197, 0.1732], ["O", "4a", 0.3306, 0.5039, 0.3222], ["O", "4a", 0.3906, 0.245, 0.6119], ["O", "4a", 0.5167, 0.1575, 0.0203]], "relaxed_in": "r²SCAN", "starting_structure": "a calculated one from the Open Quantum Materials Database"}, "values": {"host_band_gap_eV": 2.98, "stable_charges": null, "transition_levels": [{"charges": "+3/+2", "above_valence_band_eV": 1.07, "below_conduction_band_eV": 1.91}, {"charges": "+2/-1", "above_valence_band_eV": null, "below_conduction_band_eV": null}, {"charges": "-1/-2", "above_valence_band_eV": 2.52, "below_conduction_band_eV": 0.45}, {"charges": "-2/-5", "above_valence_band_eV": 2.57, "below_conduction_band_eV": 0.41}]}, "ground_state": {"method": "r²SCAN", "program": "our DFT code", "energy_above_hull_meV_per_atom": 15, "magnetic_order": "none"}, "notes_on_the_results": {"notes": ["Charges from +3 to −5 were calculated, in a supercell of 70 atoms whose images lie 10.5 Å apart. There, at one mean-value k-point, away from Γ, VASP relaxed 76 defect structures with PBEsol, and then, with r²SCAN, the best at each charge that the defect held. A relaxation stops, often at its first step in the second functional, once it is predicted to gain under 4 meV more in the first or 8 meV in the second, and that gain is counted. One that runs out of steps may have up to 50 meV left. The size correction (after Kumagai and Oba) uses a static permittivity of 16 to 34 by axis. Of two sites it is on the one that is lowest at a charge of −5, by 0.13 eV in PBEsol. Its other charges were started only there, and on another site its levels may differ.", "VASP then ran HSE06 on nine of the defect's structures and on the perfect cell, with the atoms held. Those are the states that were stable in r²SCAN or might become so, and the hybrid hasn't tested any other charge. The valence-band top is the perfect cell's highest level, moved by r²SCAN's step from its k-point to the true top, and the gap of 3.0 eV is HSE06's by our DFT code.", "The study in r²SCAN has these doubts. The closed shell at a charge of +1 came out unstable beside a stable open one, from whose structure it wasn't started. So a lower form or spin of it may have been missed, and its energy and levels aren't settled. That charge may be the lowest in mid-gap, so the energy there isn't settled. The hybrid ran only on its structures, so a level beside a charge of +1 isn't settled here either.", "As the Fermi level rises through the gap, the defect's charge seems to go from +3 to +2, then −1, then −2, then −5. (+3/+2) lies 1.07 eV above the valence-band top and 1.91 eV below the conduction-band bottom. (+2/−1) isn't settled, and came out 2.01 eV above the valence-band top and 0.97 eV below the conduction-band bottom. It takes more than one electron at once (negative U), and there the charge +1 lies 0.45 eV higher and 0 lies 0.22 eV higher. (−1/−2) lies 2.52 eV above the valence-band top and 0.45 eV below the conduction-band bottom. (−2/−5) lies 2.57 eV above the valence-band top and 0.41 eV below the conduction-band bottom. It takes more than one electron at once (negative U), and there the charge −3 lies 0.35 eV higher and −4 lies 0.66 eV higher.", "Counting from the valence-band top, the study from r²SCAN's energies, in the same gap, has (+3/+2) at 1.41 eV; (+2/−1) at 1.93 eV; (−1/−5) at 2.44 eV. Not all of that study's levels are settled.", "At a charge of −5, its 4 nearest O (at first 1.68 to 1.72 Å away) move by 0.1 to 0.4 Å outwards. At a charge of −2, with one unpaired electron and 87% of the atoms' spin on two O and one V, one O atom nearby moves 1.7 Å, into the empty site, and then has 1 O at 1.26 Å, while one other O atom moves 1.6 Å towards the site. At a charge of −1, with two unpaired electrons and 93% of the atoms' spin on two O, one O atom nearby moves 1.7 Å, into the empty site, and then has 1 O at 1.23 Å, while one other O atom moves 1.7 Å towards the site. At a charge of +2, with one unpaired electron and 91% of the atoms' spin on two O, one O atom nearby moves 2.1 Å, into the empty site, and then has 1 O at 1.29 Å, while one other O atom moves 1.3 Å towards the site, and 4 atoms have between them formed 2 O–O bonds of 1.25 to 1.29 Å. At a charge of +3, one O atom nearby moves 2.0 Å, into the empty site, and then has 1 O at 1.23 Å, while one other O atom moves 1.2 Å towards the site, and 4 atoms have between them formed 2 O–O bonds of 1.23 Å.", "At a charge of −2, HSE06 leaves a force of 2.2 eV/Å, net of any in the perfect cell, on an atom, so that state might gain up to some tenths of an eV by relaxing.", "At a charge of −3 or above, the vacancy's holes can bond the anions around it in many ways. So further starting structures brought those anions together, or moved one towards the empty site. The most promising new structures, if any, were also relaxed in r²SCAN, and count where it finds them clearly lower. A still lower one isn't ruled out. At a charge of −5 the correction for the cell's size is 2.1 eV. It takes the charge as a point, and hasn't been tested here at so high a charge, so what rests on that state is less sure than usual.", "The remaining notes are on the crystal's structure and ground state.", "The crystal lies 15 meV per atom above another structure of this formula, one from our own calculations in space group P4/n."], "on_the_method": {"known_error": "This sort of defect wasn't checked systematically, but donors' levels deeper than 0.1 eV were 0.3 eV from measured ones on average, and anion vacancies' 0.5 eV."}}, "run_times": {"this_property": ["Our DFT code, r²SCAN single point (14 atoms, 63 k-points): 11 s on 4 vCPUs (AMD EPYC).", "Our DFT code, HSE06 single point with band energies (14 atoms, 63 k-points, bands at 2 k-points): 73 s on 16 vCPUs (AMD EPYC).", "Our DFT code, r²SCAN single point with band energies (14 atoms, 96 k-points, bands at 4 k-points): 15 s on 4 vCPUs (AMD EPYC).", "Our DFT code, r²SCAN DFPT Γ-point phonons, permittivity and Born charges with their ground state (14 atoms, 100 k-points, further k-points of its own for the field's response): 50 s on 16 vCPUs (AMD EPYC).", "pydefect, finite-size charge corrections, 91 runs: 2 to 4 s each on 4 vCPUs, summing to 3.7 min.", "Its runs, timed or not, include those on the perfect crystal, and the semilocal search for the defect's structures."]}}